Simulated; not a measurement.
{"material": "Pm-3m LaPb₃(100) on C2/m Nb₂Se(001)", "family": "joints between two conductors", "design": {"substrate": "Nb2Se", "film": "LaPb3", "fit": 1}, "method": "One abrupt interface between two stoichiometric slabs in vacuum, at 0 K, with the film strained to the substrate. Indices are on the axes of each space group's standard setting. Each crystal was relaxed beforehand in r²SCAN+rVV10 in VASP. The learned potential PET-MAD ranked its faces and endings, and with D3 chose the arrangement, and but for magnetic metals and some other magnets set the film's thinning and inner displacements and each slab's far face, which DFT holds as they are. r²SCAN+rVV10 in our DFT code (PAW, 480 eV, dipole correction) relaxed up to 6 Å on each side of the interface, and the same atoms of each slab alone, for up to three pairs of endings. The values are those of the pair with the highest work of separation less the cost of its two cuts, which is the potential's less what the bare slabs gain in DFT.", "check_against_measurements": {"summary": "The works were compared with published values for 30 pairs. The 6 pairs of solid elements, whose values rest on estimated surface energies, were 0.27 J/m² off (root mean square), but the 24 of a metal on a carbide, nitride or boride, mostly measured as liquid drops and then raised by 28% (the median by which the solid metals' calculated surface energies exceed their liquids' measured surface tensions), were 1.3 J/m² too high on average, and their differences hardly beat predicting none (1.15 against 1.26 J/m²). The work functions of 41 faces, nearly all of elements, were 0.31 eV off, and 0.11 eV too low on average. Works between other compounds, and the distance, are unchecked. About a fifth of the library was added after this comparison: most of its magnets, ordered alloys and semimetals, every crystal of over 24 atoms, and those with Pr, Nd or a noble gas.", "properties": {"work of separation": {"bar": "missed, with an error in a change of 1.18 J/m², against a bar of 0.45 and 1.44 for predicting no change", "least_change_taken_as_resolved": "1.45 J/m²"}, "contact potential": {"bar": "missed, with an error in a change of 0.41 eV, against a bar of 0.30 and 0.82 for predicting no change", "least_change_taken_as_resolved": "0.45 eV"}}}, "warnings": ["Nothing tests how far the two crystals would react in time, or whether this interface could be grown. Other faces, endings or oxygen contents can give very different values."], "substrate": {"formula": "Nb2Se", "space_group": "C2/m", "lattice_lengths_A": [13.995, 3.426, 9.312], "face": "(001)", "cells_in_the_ending": 1, "outer_planes_before_relaxing": "NbSe, Se at 0.6 Å, Nb₂ at 2.3 Å, Nb at 2.6 Å", "on_the_relaxed_bare_face": "each element's outermost atom lies at a depth of 0.0 Å for Se and 0.2 Å for Nb", "bare_work_function_eV": 3.65}, "film": {"formula": "LaPb3", "space_group": "Pm-3m", "lattice_lengths_A": [4.921, 4.921, 4.921], "face": "(100)", "cells_in_the_ending": 1, "outer_planes_before_relaxing": "LaPb, Pb₂ at 2.5 Å", "on_the_relaxed_bare_face": "each element's outermost atom lies at a depth of 0.0 Å for Pb and 0.3 Å for La", "note": "The lattice lengths are the unstrained crystal's, and the bare levels the strained film's.", "bare_work_function_eV": 3.35}, "fit": "4 cells of LaPb₃(100) on 4 of Nb₂Se(001), with [011] along [010], in 95.9 Å² and 144 atoms; the film is strained by +0.5% and −1.5% in the plane and +0.7% along its normal", "values": {"work_of_separation_J_per_m2": 1.27, "shortest_distance_across_A": 2.88, "contact_potential_eV": -0.31}, "standard_errors": {}, "definitions": {"work_of_separation_J_per_m2": "The energy to part the interface into two relaxed slabs, with the film still strained.", "shortest_distance_across_A": "The shortest distance between an atom of the substrate and one of the film.", "contact_potential_eV": "The film's work function less the substrate's, on the bare faces that join."}, "search": ["the learned potential PET-MAD, with D3's dispersion, relaxed 32 placings of 2 pairs of endings, and has a work of separation of 1.26 J/m² for this one", "Nb₂Se ends, before relaxing and in one cell of its face, in NbSe, Se at 0.6 Å, Nb₂ at 2.3 Å, Nb at 2.6 Å", "LaPb₃ ends, before relaxing and in one cell of its face, in LaPb, Pb₂ at 2.5 Å"], "other_endings": ["in the same DFT with LaPb₃ ending in Pb₂, LaPb at 2.5 Å, which ranks 0.34 J/m² behind: contact potential +0.49 eV and work of separation 0.95 J/m², with a bare work function of 4.14 eV for LaPb₃ and Pb–Nb nearest across (its joined cell's furthest atom, of Pb, moved 0.25 Å)"], "bonding": "shortest distance across 2.88 Å (Pb–Se, the film's atom first); contacts within 1.17 times their covalent radii and 0.7 Å of both atoms' shortest: Pb–Se 2.1 per nm² at 2.88–2.93 Å, La–Se 6.3 per nm² at 2.97–3.47 Å, Pb–Nb 6.3 per nm² at 3.16–3.41 Å, La–Nb 5.2 per nm² at 3.21–3.80 Å", "structure": {"cell_A": [[-6.853, 0.0, 0.0], [0.0, -13.995, 0.0], [0.0, 0.0, 44.8]], "symbols": "Nb Se Se Nb Nb Nb Nb Nb Nb Se Se Nb Nb Se Se Nb Nb Nb Nb Nb Nb Se Se Nb Nb Se Se Nb Nb Nb Nb Nb Nb Se Se Nb Nb Se Se Nb Nb Nb Nb Nb Nb Se Se Nb Nb Se Se Nb Nb Nb Nb Nb Nb Se Se Nb Nb Se Se Nb Nb Nb Nb Nb Nb Se Se Nb Nb Se Se Nb Nb Nb Nb Nb Nb Se Se Nb Nb Se Se Nb Nb Nb Nb Nb Nb Se Se Nb Pb Pb La Pb Pb Pb La Pb Pb Pb La Pb Pb Pb La Pb Pb Pb La Pb Pb Pb La Pb Pb Pb La Pb Pb Pb La Pb Pb Pb La Pb Pb Pb La Pb Pb Pb La Pb Pb Pb La Pb", "substrate_atoms": 96, "positions_from_the_learned_potential_A": [[-3.43, -3.77, 6.96], [-5.14, -5.76, 6.74], [-5.14, -1.76, 7.13], [-3.43, -6.51, 8.78], [-5.14, -4.08, 9.0], [-3.43, -1.78, 9.19], [-5.14, -6.39, 11.11], [-3.43, -4.16, 11.3], [-5.14, -1.76, 11.51], [-3.43, -6.43, 13.1], [-3.43, -2.43, 13.5], [-5.14, -4.43, 13.66], [-3.43, -3.39, 15.95], [-5.14, -5.39, 16.11], [-5.14, -1.39, 16.51], [-3.43, -6.06, 18.1], [-5.14, -3.66, 18.31], [-3.43, -1.42, 18.49], [-5.11, -5.99, 20.41], [-3.43, -3.76, 20.62], [-5.14, -1.33, 20.82], [-3.42, -6.07, 22.49], [-3.42, -2.02, 22.75], [-5.12, -4.07, 22.91], [-0.0, -3.77, 6.96], [-1.72, -5.76, 6.74], [-1.72, -1.76, 7.13], [-0.0, -6.51, 8.78], [-1.72, -4.08, 9.0], [-0.0, -1.78, 9.19], [-1.71, -6.39, 11.11], [-0.0, -4.16, 11.3], [-1.71, -1.76, 11.51], [0.0, -6.43, 13.1], [-6.85, -2.43, 13.5], [-1.71, -4.43, 13.66], [-6.85, -3.39, 15.95], [-1.71, -5.39, 16.11], [-1.71, -1.39, 16.51], [-6.85, -6.06, 18.1], [-1.71, -3.66, 18.31], [-0.0, -1.41, 18.5], [-1.74, -5.99, 20.41], [-6.85, -3.75, 20.63], [-1.71, -1.33, 20.82], [-6.85, -6.0, 22.29], [-6.85, -2.05, 22.86], [-1.72, -4.07, 22.91], [-1.72, -10.77, 6.96], [-3.43, -12.76, 6.74], [-3.43, -8.76, 7.13], [-1.72, -13.51, 8.78], [-3.43, -11.08, 9.0], [-1.72, -8.78, 9.19], [-3.43, -13.38, 11.11], [-1.71, -11.15, 11.3], [-3.43, -8.76, 11.51], [-1.71, -13.42, 13.1], [-1.71, -9.42, 13.5], [-3.43, -11.43, 13.66], [-1.71, -10.39, 15.95], [-3.43, -12.39, 16.11], [-3.43, -8.39, 16.51], [-1.71, -13.05, 18.1], [-3.43, -10.66, 18.31], [-1.72, -8.41, 18.5], [-3.43, -13.01, 20.42], [-1.72, -10.75, 20.59], [-3.42, -8.31, 20.83], [-1.75, -13.04, 22.49], [-1.68, -9.04, 22.86], [-3.45, -11.0, 22.78], [-5.14, -10.77, 6.96], [-0.0, -12.76, 6.74], [-0.0, -8.76, 7.13], [-5.14, -13.51, 8.78], [-0.0, -11.08, 9.0], [-5.14, -8.78, 9.19], [-0.0, -13.38, 11.11], [-5.14, -11.15, 11.3], [-0.0, -8.76, 11.51], [-5.14, -13.42, 13.1], [-5.14, -9.42, 13.5], [-0.0, -11.43, 13.66], [-5.14, -10.39, 15.95], [-0.0, -12.39, 16.11], [0.0, -8.39, 16.51], [-5.14, -13.05, 18.1], [-6.85, -10.66, 18.31], [-5.14, -8.41, 18.5], [-6.85, -13.01, 20.46], [-5.13, -10.74, 20.58], [-0.0, -8.32, 20.8], [-5.1, -13.08, 22.51], [-5.18, -9.01, 22.85], [-6.82, -11.11, 22.75], [-5.13, -11.46, 38.06], [-5.13, -0.97, 38.06], [-3.43, -13.21, 35.28], [-6.84, -13.21, 35.79], [-5.13, -11.47, 32.94], [-5.13, -0.97, 32.94], [-3.42, -13.21, 30.46], [-6.84, -13.21, 30.46], [-5.14, -11.51, 27.91], [-5.08, -0.89, 28.02], [-3.41, -13.42, 25.26], [-6.84, -12.96, 25.49], [-5.13, -4.46, 38.06], [-5.13, -7.97, 38.06], [-3.43, -6.22, 35.28], [-6.84, -6.22, 35.79], [-5.13, -4.47, 32.94], [-5.13, -7.97, 32.94], [-3.42, -6.22, 30.46], [-6.84, -6.22, 30.46], [-5.12, -4.54, 27.99], [-5.12, -7.94, 28.01], [-3.41, -6.37, 25.49], [-6.84, -5.87, 25.21], [-1.7, -0.96, 38.06], [-1.7, -4.47, 38.06], [-6.85, -2.72, 35.28], [-3.42, -2.72, 35.79], [-1.7, -0.97, 32.94], [-1.7, -4.47, 32.94], [-6.84, -2.72, 30.46], [-3.42, -2.72, 30.46], [-1.75, -0.88, 28.02], [-1.71, -4.53, 27.99], [-0.0, -2.55, 25.78], [-3.43, -3.01, 25.52], [-1.7, -7.96, 38.06], [-1.7, -11.47, 38.06], [-6.85, -9.71, 35.28], [-3.42, -9.71, 35.79], [-1.7, -7.97, 32.94], [-1.7, -11.47, 32.94], [-6.84, -9.72, 30.46], [-3.42, -9.72, 30.46], [-1.7, -7.94, 28.01], [-1.69, -11.51, 27.91], [-6.84, -9.45, 25.53], [-3.41, -10.0, 25.71]], "relaxed_positions_A": [[-3.43, -3.77, 6.96], [-5.14, -5.76, 6.74], [-5.14, -1.76, 7.13], [-3.43, -6.51, 8.78], [-5.14, -4.08, 9.0], [-3.43, -1.78, 9.19], [-5.14, -6.39, 11.11], [-3.43, -4.16, 11.3], [-5.14, -1.76, 11.51], [-3.43, -6.43, 13.1], [-3.43, -2.43, 13.5], [-5.14, -4.43, 13.66], [-3.43, -3.39, 15.95], [-5.14, -5.39, 16.11], [-5.14, -1.39, 16.51], [-3.43, -6.06, 18.1], [-5.14, -3.66, 18.31], [-3.43, -1.43, 18.5], [-5.1, -6.0, 20.4], [-3.43, -3.76, 20.59], [-5.15, -1.34, 20.76], [-3.42, -6.04, 22.47], [-3.42, -2.02, 22.69], [-5.13, -4.03, 22.91], [-0.0, -3.77, 6.96], [-1.72, -5.76, 6.74], [-1.72, -1.76, 7.13], [-0.0, -6.51, 8.78], [-1.72, -4.08, 9.0], [-0.0, -1.78, 9.19], [-1.71, -6.39, 11.11], [0.0, -4.16, 11.3], [-1.71, -1.76, 11.51], [0.0, -6.43, 13.1], [-6.85, -2.43, 13.5], [-1.71, -4.43, 13.66], [-6.85, -3.39, 15.95], [-1.71, -5.39, 16.11], [-1.71, -1.39, 16.51], [-6.85, -6.06, 18.1], [-1.71, -3.66, 18.31], [-0.0, -1.42, 18.5], [-1.75, -6.0, 20.4], [-6.85, -3.74, 20.6], [-1.7, -1.34, 20.77], [-6.86, -5.99, 22.29], [-6.86, -2.03, 22.81], [-1.71, -4.03, 22.91], [-1.72, -10.77, 6.96], [-3.43, -12.76, 6.74], [-3.43, -8.76, 7.13], [-1.72, -13.51, 8.78], [-3.43, -11.08, 9.0], [-1.72, -8.78, 9.19], [-3.43, -13.38, 11.11], [-1.71, -11.15, 11.3], [-3.43, -8.76, 11.51], [-1.71, -13.42, 13.1], [-1.71, -9.42, 13.5], [-3.43, -11.43, 13.66], [-1.71, -10.39, 15.95], [-3.43, -12.39, 16.11], [-3.43, -8.39, 16.51], [-1.71, -13.05, 18.1], [-3.43, -10.66, 18.31], [-1.71, -8.43, 18.5], [-3.43, -12.98, 20.4], [-1.72, -10.74, 20.59], [-3.42, -8.33, 20.77], [-1.76, -13.02, 22.47], [-1.68, -9.08, 22.84], [-3.53, -11.01, 22.78], [-5.14, -10.77, 6.96], [-0.0, -12.76, 6.74], [-0.0, -8.76, 7.13], [-5.14, -13.51, 8.78], [-0.0, -11.08, 9.0], [-5.14, -8.78, 9.19], [0.0, -13.38, 11.11], [-5.14, -11.15, 11.3], [0.0, -8.76, 11.51], [-5.14, -13.42, 13.1], [-5.14, -9.42, 13.5], [0.0, -11.43, 13.66], [-5.14, -10.39, 15.95], [0.0, -12.39, 16.11], [0.0, -8.39, 16.51], [-5.14, -13.05, 18.1], [-6.85, -10.66, 18.31], [-5.14, -8.43, 18.5], [-6.85, -12.99, 20.46], [-5.13, -10.73, 20.57], [-0.01, -8.34, 20.75], [-5.09, -13.12, 22.5], [-5.18, -8.99, 22.82], [-6.76, -11.09, 22.74], [-5.13, -11.37, 38.13], [-5.12, -0.88, 38.12], [-3.42, -13.12, 35.34], [-6.84, -13.12, 35.85], [-5.13, -11.37, 33.0], [-5.13, -0.88, 33.0], [-3.41, -13.12, 30.52], [-6.84, -13.12, 30.52], [-5.15, -11.4, 27.94], [-5.13, -0.84, 28.07], [-3.43, -13.26, 25.5], [-6.85, -12.99, 25.49], [-5.13, -4.37, 38.13], [-5.12, -7.88, 38.12], [-3.42, -6.12, 35.34], [-6.84, -6.12, 35.85], [-5.13, -4.38, 33.0], [-5.13, -7.87, 33.0], [-3.41, -6.13, 30.52], [-6.84, -6.13, 30.52], [-5.13, -4.41, 28.03], [-5.12, -7.86, 28.05], [-3.41, -6.15, 25.57], [-6.84, -5.86, 25.22], [-1.7, -0.87, 38.13], [-1.7, -4.38, 38.12], [-6.85, -2.62, 35.34], [-3.42, -2.62, 35.85], [-1.7, -0.88, 33.0], [-1.7, -4.38, 33.0], [-6.84, -2.63, 30.52], [-3.41, -2.63, 30.52], [-1.72, -0.84, 28.06], [-1.7, -4.41, 28.04], [0.0, -2.54, 25.74], [-3.42, -2.82, 25.46], [-1.7, -7.87, 38.13], [-1.7, -11.38, 38.12], [-6.85, -9.62, 35.34], [-3.42, -9.62, 35.85], [-1.7, -7.87, 33.0], [-1.7, -11.37, 33.0], [-6.84, -9.62, 30.52], [-3.41, -9.62, 30.52], [-1.69, -7.86, 28.04], [-1.68, -11.4, 27.93], [-6.81, -9.42, 25.48], [-3.4, -9.76, 25.68]], "largest_force_eV_per_A": 0.035}, "run_times": ["structure search with the learned potential PET-MAD and D3 (144 atoms): 163 s on 16 vCPUs (AMD EPYC).", "r²SCAN+rVV10 relaxation of a slab in our DFT code, 5 runs (48 to 144 atoms): 55 to 1,225 s each on 16 vCPUs (Intel Xeon).", "r²SCAN+rVV10 single point of a slab in our DFT code, 5 runs (48 to 144 atoms): 78 to 851 s each on 16 vCPUs (Intel Xeon)."]}